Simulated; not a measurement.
{"formula": "CaEuSe2", "space_group": "R-3m", "property": "band gap", "method": {"name": "HSE06, without phonons or spin–orbit coupling", "program": "our DFT code", "known_error": "In our tests on three rock-salt chalcogenides of divalent europium, HSE06's gap was 1 to 1.5 eV narrower than the measured one, and we have no test on its other compounds."}, "notes": ["The least direct gap is taken within one spin.", "With divalent europium this gap depends on the code: VASP's is usually about 0.3 eV narrower than our DFT code's.", "HSE06 with spin–orbit coupling isn't set up here for magnets.", "Coordinates of k are in the reciprocal axes of the conventional cell.", "The remaining notes are on the crystal's structure and ground state.", "r²SCAN can make the volume of a compound of divalent Eu 5% too small."], "caution": "The crystal's structure or ground state is in some doubt; see the notes after the results.", "structure": {"cell": {"a": 4.244, "c": 20.806}, "sites": [["Ca", "3a", 0, 0, 0], ["Eu", "3b", 0, 0, 0.5], ["Se", "6c", 0, 0, 0.2527]], "relaxed_in": "r²SCAN+rVV10", "starting_structure": "a calculated one from the Alexandria database"}, "values": {"band_gap_eV": 1.22, "gap_type": "indirect", "valence_top_at": "Γ", "conduction_bottom_at": "zone-boundary point k = (0, 0.5, 1)", "least_direct_gap_eV": 1.44, "least_direct_gap_at": "zone-boundary point k = (0, 0.5, 1)", "band_gap_with_spin_orbit_eV": null}, "ground_state": {"method": "r²SCAN+rVV10", "program": "our DFT code", "energy_above_hull_meV_per_atom": 12, "band_gap_eV": 0.0, "magnetic_order": "ferromagnetic", "kind_of_order_is_decided_in_this_method": false}, "notes_on_the_results": {"notes": ["Both edges belong to the majority spin.", "The structure was relaxed as a metal's, since r²SCAN+rVV10 leaves it no gap.", "The remaining notes are on the crystal's structure and ground state.", "The magnetic order is undecided, since the lowest states are too close to rank with confidence.", "r²SCAN puts europium's filled 4f states too high, which often closes a gap, and then makes its magnetic order unreliable. In that functional the crystal's electrons nearly fill whole bands, so the real one may well be a semiconductor.", "r²SCAN+rVV10 can choose the wrong magnetic order in a metal."]}, "run_times": {"this_property": ["Our DFT code, HSE06 single point with band energies (4 atoms, 196 k-points, bands at 4 k-points, spin-polarised): 22 s on 16 vCPUs (AMD EPYC)."]}}